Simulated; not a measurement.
{"formula": "C6H7K2NO9S", "space_group": "P-1", "property": "refractive index and optical absorption", "method": {"name": "r²SCAN+rVV10 by independent particles, moved to HSE06's gap, without excitons, local fields, phonons or spin–orbit coupling", "program": "dft", "known_error": "In our tests on 54 crystals with direct gaps over 1.2 eV, it missed the refractive index measured below the gap by 3% on average, while Abbe numbers were about a quarter too high, and absorption near the edge was often only half the measured."}, "notes": ["Local fields, which are strong in a molecule or a molecular ion, would lower the index most along its bonds, and can halve the birefringence, though they hardly changed a carbonate's.", "The onsets share the error of HSE06's gap. In our tests on 150 semiconductors to which it gave 1 to 4 eV, HSE06 missed the measured gap by 0.3 eV on average, and was up to about 1 eV too narrow in ionic ones.", "Coordinates of k are in the reciprocal axes of the conventional cell.", "The remaining notes are on the crystal's structure and ground state.", "The gap in r²SCAN+rVV10 is typically 20 to 30% too narrow, by our tests."], "values": {"refractive_index_at_long_wavelengths": 1.78, "electronic_permittivity": 3.18, "refractive_index_at_589_nm": 1.97, "refractive_index_at_589_nm_by_polarisation": {"nearly perpendicular to the bc plane": 1.5, "at 40° from b": 1.73, "at 25° from c": 2.54}, "birefringence_at_long_wavelengths": 0.625, "birefringence_at_589_nm": 1.033, "abbe_number": null, "onset_of_direct_absorption_at_1_per_μm_eV": 2.75, "onset_above_band_gap_eV": 0.01, "onset_of_direct_absorption_at_10_per_μm_eV": 2.9, "direct_absorption_at_589_nm_per_μm": 0, "efficiency_of_an_ideal_solar_cell_0.5_μm_thick_by_direct_absorption_percent": 6.3}, "structure": {"cell": {"a": 6.906, "b": 7.328, "c": 12.307, "alpha": 105.8, "beta": 92.28, "gamma": 97.17}, "sites": [["K", "2i", 0.0765, 0.3024, 0.3629], ["K", "2i", 0.3074, 0.8145, 0.3608], ["C", "2i", 0.2332, 0.6599, 0.0278], ["C", "2i", 0.249, 0.7437, 0.9411], ["C", "2i", 0.2455, 0.4634, 0.0071], ["C", "2i", 0.2772, 0.6368, 0.8285], ["C", "2i", 0.2796, 0.3525, 0.8989], ["C", "2i", 0.2978, 0.4392, 0.8139], ["O", "2i", 0.0494, 0.3416, 0.5945], ["O", "2i", 0.0832, 0.0644, 0.6606], ["O", "2i", 0.2084, 0.4747, 0.1933], ["O", "2i", 0.2158, 0.198, 0.0719], ["O", "2i", 0.2842, 0.7119, 0.7464], ["O", "2i", 0.299, 0.1427, 0.5211], ["O", "2i", 0.3514, 0.3374, 0.7093], ["O", "2i", 0.3423, 0.6138, 0.5198], ["O", "2i", 0.3614, 0.0801, 0.2507], ["N", "2i", 0.2232, 0.3756, 0.0946], ["H", "2i", 0.2081, 0.7433, 0.1118], ["H", "2i", 0.2357, 0.894, 0.9556], ["H", "2i", 0.2948, 0.2026, 0.8834], ["H", "2i", 0.3227, 0.6257, 0.5999], ["H", "2i", 0.302, 0.1082, 0.1849], ["H", "2i", 0.4817, 0.6507, 0.519], ["H", "2i", 0.5022, 0.861, 0.7465], ["S", "2i", 0.1794, 0.2105, 0.6144]], "relaxed_in": "r²SCAN+rVV10", "starting_structure": "a measured one from the Crystallography Open Database"}, "ground_state": {"method": "r²SCAN+rVV10", "program": "dft", "energy_above_hull_meV_per_atom": 279, "magnetic_order": "none"}, "notes_on_the_results": {"notes": ["Every transition is moved up by 0.66 eV, which makes the least direct gap 2.74 eV, as in HSE06. That is also its band gap.", "The transition across r²SCAN+rVV10's least direct gap, at the zone-boundary point k = (0.5, −0.5, 0.5), is forbidden or nearly so: its Kane energy 2|p|²/m is under 0.01 eV. The first transition at that point whose mean Kane energy is 1 eV or more lies 0.24 eV higher.", "Some polarisation reaches 1 per μm at 2.74 eV, and each has done so by 3.88 eV. But they don't all reach it at once until 5.18 eV.", "Up to 10 eV, the mean ε₂, smoothed, has 7 peaks, of which the lowest in energy and the most prominent are 11 at 3.0 eV, 1.7 at 5.3 eV, 1.5 at 5.9 eV and 1.5 at 7.3 eV.", "The mean index rises by 0.3344 from 656 to 486 nm, for an Abbe number of 2.9, which doesn't count, since the crystal absorbs at or near those wavelengths.", "Sunlight (AM1.5G) offers 3.6 mA/cm² above the band gap of 2.74 eV, of which a film 500 nm thick on a mirror, with no reflection at its front, absorbs 2.8. With only the radiative loss of a perfect absorber with that gap, a film's efficiency would be 6.3%."]}, "run_times": {"this_property": ["HSE06 single point with band energies (52 atoms, 18 k-points, bands at 6 k-points): 53 s on 32 vCPUs (AMD EPYC).", "r²SCAN+rVV10 single point with independent-particle optics, 2 runs (52 atoms, 32 k-points): 2.2 min (1 k-point for the optics, 70 empty bands) and 9.2 min (136 empty bands) on 16 vCPUs (AMD EPYC).", "Together these used 3.5 vCPU-hours."]}}